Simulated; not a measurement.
{"series": "Al on Ga's site in different crystals", "what_changes": "the host, in order of its band gap", "about": "These values are gathered from the members' own records, and the series may have further members that aren't given here. A pair of members is compared in the methods that have both. The methods disagree on it if two put it in opposite orders, each by more than any stated margin, and it's otherwise too close to tell if one is within that margin. Signs are counted likewise. A percentage is null where the mean size is within the margin. Agreement between methods doesn't show that they're right.", "quantities": [{"quantity": "the donor level, at which it stops being positive, in eV below the conduction-band bottom", "methods_and_checks": ["Each member is one guest atom in a supercell at one k-point, corrected for the cell's size, and usually by a larger cell in r²SCAN, which in narrow gaps has four. With VASP its structures were searched for in PBEsol and relaxed in r²SCAN, with rVV10 where that is named. The hybrids HSE06 and DD-RSH-CAM, in our DFT code, start mainly from those and from each other's, and r²SCAN's levels are set against HSE06's band edges, so the three aren't independent. Spin–orbit coupling is left out. Where an element has several sites, members may be on different ones. A value that isn't settled is left out, and the members' own records have further doubts. On 104 measured levels r²SCAN was 14% of the gap off on average, which passed our mark. It missed on 3d metals on a site and in Ge. On 105 measured levels HSE06 was 13% of the gap off on average, which passed our mark. It missed on 3d metals on a site, on interstitials and in Ge. On 98 measured levels DD-RSH-CAM was 16% of the gap off on average, which passed our mark. It missed on 3d metals on a site, on interstitials, in Ge, on single acceptors, on interstitial hydrogen and on 3d metals. The tests of the method as it's run here weren't blind: the calculation, and our rules for which values count, were refined after results on those cases had been seen, though nothing was fitted to them. In earlier blind tests against measurement, all three passed our mark on hydrogen and missed it on single donors, and r²SCAN passed it on 3d metals and missed it on single acceptors. A level in the gap is never negative, so the tally of signs says nothing here."], "members": [{"member": "GaSb (F-43m)", "note": "None was found in each method."}, {"member": "GaAs (F-43m)", "note": "None was found in each method."}, {"member": "ZnInGaO4 (R3m)", "note": "None is counted, though there may be one, in r²SCAN and HSE06. It has no larger supercell.", "DD-RSH-CAM": 3.26}, {"member": "GaP (F-43m)", "note": "None was found in each method."}, {"member": "GaN (P6_3mc)", "note": "None was found in each method."}, {"member": "Ga2O3 (C2/m)", "note": "None was found in r²SCAN. It isn't settled in HSE06 and DD-RSH-CAM."}, {"member": "Ga2O3 (R-3c)", "note": "It is (+2/0) in HSE06. It rests on a trapped carrier's orbital in r²SCAN.", "r²SCAN": 3.89, "HSE06": 4.16, "DD-RSH-CAM": 4.46}]}, {"quantity": "formation energy from the elements at 0 K, with the Fermi level in mid-gap, in eV", "methods_and_checks": ["The guest comes from its element at 0 K, and any atom that it replaces returns to its own, so no compound limits their chemical potentials. The Fermi level is in the middle of HSE06's gap, and each method has its own lowest charge there. The elements have r²SCAN's structures and magnetic orders in each method, but for weak moments and moves worth under 0.05 eV, and any change that r²SCAN found in a larger supercell is added in each. Unless it's noted otherwise, the r²SCAN and rev-vdW-DF2 values are VASP's, shifted by our DFT code's difference from it on single points in r²SCAN. The HSE06 value comes from the same code and supercells as its levels, with no dispersion forces. The rev-vdW-DF2 value comes from single points in VASP on r²SCAN's structures and spins, at each charge within 0.5 eV of the lowest in r²SCAN. HSE06's and rev-vdW-DF2's formation energies haven't been checked against measurements."], "members": [{"member": "GaSb (F-43m)", "r²SCAN+rVV10": -0.03, "HSE06": -0.05, "rev-vdW-DF2": -0.06}, {"member": "GaAs (F-43m)", "r²SCAN": -0.32, "HSE06": -0.3, "rev-vdW-DF2": -0.34}, {"member": "ZnInGaO4 (R3m)", "note": "It has no larger supercell.", "r²SCAN": -2.89, "HSE06": -2.82, "rev-vdW-DF2": -2.93}, {"member": "GaP (F-43m)", "r²SCAN": -0.42, "HSE06": -0.41, "rev-vdW-DF2": -0.47}, {"member": "GaN (P6_3mc)", "r²SCAN": -1.92, "HSE06": -1.86, "rev-vdW-DF2": -1.92}, {"member": "Ga2O3 (C2/m)", "r²SCAN": -2.9, "rev-vdW-DF2": -2.88}, {"member": "Ga2O3 (R-3c)", "r²SCAN": -2.98, "HSE06": -2.94, "rev-vdW-DF2": -3.05}], "agreement": {"margin": 0.1, "all methods": {"on_each_member's_sign": {"agree": 6, "disagree": 0, "too_close_to_tell": 1}, "on_each_pair's_order": {"agree": 16, "disagree": 0, "too_close_to_tell": 4}}, "HSE06 against rev-vdW-DF2": {"on_each_member's_sign": {"agree": 5, "disagree": 0, "too_close_to_tell": 1}, "on_each_pair's_order": {"agree": 15, "disagree": 0}, "mean_difference": 0.065, "mean_absolute_difference_as_percent_of_the_mean_size": 4.4, "mean_absolute_difference_in_changes_between_members_as_percent_of_their_mean_size": 2.9}, "r²SCAN against rev-vdW-DF2": {"on_each_member's_sign": {"agree": 6, "disagree": 0}, "on_each_pair's_order": {"agree": 11, "disagree": 0, "too_close_to_tell": 4}, "mean_difference": 0.0267, "mean_absolute_difference_as_percent_of_the_mean_size": 1.7, "mean_absolute_difference_in_changes_between_members_as_percent_of_their_mean_size": 2.8}}}]}